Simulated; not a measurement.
{"material": "amorphous SiO₂/largely crystalline HfO₂ with an oxide layer of 50% Ag and 50% Dy", "family": "dipole layers between amorphous silica and largely crystalline hafnia", "design": {"dopant": "Ag", "codopant": "Dy", "share": 50}, "added_cations_1e14_per_cm2": {"Ag": 3.63, "Dy": 3.63}, "method": "Learned potentials made this structure. NEP89 quenched the two films, and PET-MAD relaxed them, and then, with every mass set to 25 u, melted the middle of the stack at 5000 K, held it at 3200 K for 4.5 ps, cooled it to 1400 K in 9 ps and then to 100 K, and relaxed it. r²SCAN in our DFT code at 500 eV (PAW, Γ point, dipole correction) then relaxed it for up to 12 steps, towards 0.12 eV/Å. Atoms tagged 0 stayed where the potentials put them, and those tagged 2 moved as one body. The undoped stacks' and crystalline oxides' values were calculated beforehand in our DFT code, with the same PAW files. A threshold shift is the vacuum step of a blank, which is the same stack with a layer of HfO₂, less this stack's. The learned potential is poor for open 4f shells, so it melted Y in place of Dy, and only the DFT relaxation tells the two apart. There Dy is trivalent, with its 4f electrons held in the core, so their levels are left out of the gap.", "check_against_measurements": "This method missed its check: for six elements, differences between mean shifts were 0.32 V off, where 0.25 was allowed and predicting no change gives 0.44. That supports a large change's direction, and not its size. The other quantities are unchecked. No measured shift was compared for Ag. Measured with Dy alone, in other stacks: about −0.25 V from a 1 nm cap, of which an unknown share reached the interface (Van Elshocht et al., Journal of Vacuum Science and Technology B 27, 209, 2009).", "limits": "There is no silicon channel, gate metal or fixed charge, and the layer was put at the interface by hand. The potentials have no explicit long-range electrostatics. PET-MAD's energies favour large dipoles more than r²SCAN's do, so it probably exaggerates differences between layers. The slab's free faces can set its gap. The melt's height is fixed by an assumed volume for each oxide, which the added thickness mostly repeats.", "note": "This is one small glass. Its step scatters from glass to glass by 0.6 to 1.2 V, depending on the layer, so only the mean of many is a prediction. A state's shares are as our DFT code divides it among the atoms, and another division would give other shares.", "caution": "Some of these results are doubtful; see the notes after them.", "zero_of_the_shifts": "The blank only adds HfO₂ to HfO₂, which should shift nothing, yet its vacuum step lies 0.26 ± 0.05 V from that of the stack with no layer, for an unknown cause. So the zero of these shifts is unsure by about that much, and those from the blank were mostly more negative than the measured ones.", "threshold_shift_of_all_cells_V": {"mean": -0.834, "standard_error": 0.084, "cells": 120, "mean_from_the_stack_with_no_layer": -0.566}, "r2SCAN": {"vacuum_step_hafnia_less_silica_eV": -0.576, "slab_gap_eV": 2.768, "highest_filled_state_shares": {"Si": 0.01, "O": 0.53, "Hf": 0.02, "Ag": 0.44, "Dy": 0.01}, "lowest_empty_state_shares": {"Si": 0.03, "O": 0.43, "Hf": 0.05, "Ag": 0.46, "Dy": 0.04}, "threshold_shift_V": -0.843, "largest_force_left_eV_per_angstrom": 0.332, "dopants": {"Ag": {"effective_coordination_number": 3.63, "oxygen_bond_angstrom": 2.397, "share_of_its_oxygens_on_Si": 0.53, "share_of_its_oxygens_on_Hf": 0.59}, "Dy": {"effective_coordination_number": 4.93, "oxygen_bond_angstrom": 2.241, "share_of_its_oxygens_on_Si": 0.45, "share_of_its_oxygens_on_Hf": 0.6}}, "Si_O_Si_bridges": 43, "oxygens_on_one_Si": 10, "O_O_bonds": 0}, "structure_from_the_learned_potentials": {"cell_angstrom": [10.5, 10.5, 29.0], "elements": "Si O O Si Si Si Si O O Si Si O Si O O O O O O Si O O Si O O O O Si O Si O Si O O O O O O Si O O O Si O Si O Si Si O Si O Si Si O O Si O O O O O O O Si O Si O O O O O O O O O Hf Hf Hf O O O Hf O Hf O Hf O Hf Hf Hf O O O Hf O O Hf Hf O O Hf Hf O O O Hf O O Hf O O Hf O O O O O Hf Hf O O Hf O O Hf O O Hf Hf O O O O O O O O O O O Hf O O O O O Ag Ag O Dy O Dy Ag O Dy O Dy Ag O O", "tags": "0001100000110101011101100110010111110111010011111000110111100100101010101212122222122221221121121121212111221112112121221122122221112112112111221111111111111111", "positions_angstrom": [[0.76, 0.581, 5.974], [4.452, 4.374, 8.14], [8.65, 3.185, 6.863], [3.596, 3.515, 12.196], [9.875, 5.551, 10.154], [4.683, 7.5, 6.674], [5.706, 1.906, 6.067], [0.191, 9.733, 6.681], [2.17, 0.05, 5.322], [8.631, 1.666, 6.274], [7.2, 6.814, 10.859], [4.184, 7.37, 10.681], [9.533, 9.768, 7.824], [0.462, 4.901, 11.164], [4.379, 6.017, 6.061], [4.003, 6.612, 15.041], [1.183, 1.844, 6.9], [2.246, 0.093, 11.951], [8.656, 6.107, 11.146], [7.148, 1.631, 13.072], [5.341, 3.475, 5.802], [5.898, 10.218, 9.423], [6.172, 4.745, 12.943], [3.704, 10.429, 7.577], [3.813, 7.754, 8.03], [4.76, 9.922, 11.774], [10.362, 6.943, 9.484], [9.352, 4.511, 7.467], [2.787, 3.875, 6.163], [0.607, 3.613, 12.17], [4.206, 8.718, 5.683], [0.721, 2.516, 16.683], [10.243, 9.71, 9.272], [0.31, 2.175, 11.622], [6.426, 1.073, 14.398], [7.049, 0.608, 11.763], [7.197, 1.58, 5.524], [6.872, 8.397, 11.325], [3.206, 4.388, 9.205], [6.212, 5.795, 11.653], [8.646, 0.603, 7.517], [3.724, 3.918, 10.649], [1.56, 3.396, 7.111], [2.054, 3.38, 8.656], [3.166, 7.359, 9.459], [4.561, 4.48, 13.064], [0.371, 8.411, 10.058], [3.631, 0.634, 11.462], [1.958, 8.399, 9.766], [7.62, 7.162, 7.822], [9.89, 1.242, 5.281], [4.726, 0.668, 8.607], [6.216, 9.901, 10.992], [4.051, 1.954, 12.372], [8.622, 8.436, 7.819], [9.452, 2.865, 14.367], [7.033, 6.785, 9.273], [3.848, 1.122, 9.904], [6.604, 5.746, 14.122], [9.582, 4.357, 9.063], [0.354, 4.46, 6.832], [10.395, 8.67, 11.567], [4.675, 0.869, 5.347], [4.265, 4.461, 6.516], [8.774, 1.658, 13.421], [3.661, 10.243, 5.952], [2.555, 5.857, 9.27], [8.454, 5.859, 7.238], [2.119, 3.734, 12.792], [5.608, 1.663, 7.684], [6.822, 3.244, 12.758], [6.298, 7.531, 6.935], [2.254, 2.148, 19.404], [6.532, 1.536, 23.717], [7.067, 6.184, 18.826], [5.094, 1.535, 22.191], [2.888, 3.891, 19.824], [10.35, 5.03, 22.187], [6.206, 10.284, 21.904], [8.977, 5.029, 23.655], [3.68, 6.79, 21.712], [10.344, 1.534, 22.188], [1.324, 4.006, 16.461], [5.092, 8.536, 22.197], [3.678, 10.288, 21.708], [7.68, 10.283, 23.289], [8.939, 3.275, 21.704], [9.273, 10.28, 19.565], [7.682, 6.783, 23.289], [7.683, 3.28, 23.287], [1.619, 7.463, 16.424], [9.624, 4.94, 19.978], [3.721, 8.54, 23.669], [8.993, 3.013, 19.483], [9.981, 2.662, 17.74], [8.932, 6.785, 21.704], [3.604, 1.439, 18.09], [8.695, 6.87, 19.598], [1.28, 8.535, 23.716], [8.379, 3.519, 15.339], [2.43, 6.785, 23.293], [6.135, 10.238, 19.111], [6.215, 3.283, 21.896], [6.855, 0.322, 17.173], [5.912, 4.575, 16.475], [0.727, 8.181, 18.146], [0.966, 3.282, 21.896], [6.538, 5.031, 23.717], [5.753, 6.515, 15.821], [7.763, 8.866, 19.377], [4.462, 10.028, 17.693], [2.431, 3.283, 23.29], [2.269, 7.499, 13.171], [4.612, 6.486, 17.734], [0.959, 6.785, 21.903], [2.266, 5.624, 18.988], [0.957, 10.286, 21.902], [5.822, 4.737, 18.482], [2.427, 10.286, 23.293], [8.973, 8.535, 23.659], [3.928, 9.406, 14.588], [3.807, 7.163, 19.538], [3.722, 1.535, 23.665], [3.688, 3.281, 21.708], [5.354, 10.233, 15.868], [6.207, 6.786, 21.905], [1.286, 5.032, 23.716], [10.344, 8.536, 22.189], [5.098, 5.032, 22.192], [10.232, 8.399, 20.05], [7.245, 3.351, 18.479], [4.673, 1.684, 16.28], [8.929, 10.286, 21.702], [4.001, 3.566, 18.168], [4.966, 1.27, 19.726], [6.533, 8.534, 23.719], [2.415, 8.411, 19.1], [7.754, 1.056, 19.527], [1.28, 1.538, 23.718], [5.128, 8.566, 20.055], [2.128, 8.547, 14.799], [9.745, 6.839, 17.888], [3.726, 5.034, 23.661], [8.972, 1.53, 23.662], [10.205, 1.523, 20.138], [4.685, 5.105, 20.14], [2.668, 1.221, 14.636], [8.42, 9.016, 16.62], [6.415, 8.407, 15.765], [0.178, 0.155, 12.478], [10.092, 4.016, 13.405], [2.751, 5.515, 16.747], [9.344, 5.104, 16.657], [10.206, 9.819, 17.791], [4.318, 7.614, 12.752], [0.74, 9.794, 14.373], [6.786, 2.473, 16.425], [0.157, 6.734, 12.888], [1.905, 1.418, 16.875], [0.104, 2.08, 15.185]]}, "structure_after_r2SCAN": {"cell_angstrom": [10.5, 10.5, 29.0], "elements": "Si O O Si Si Si Si O O Si Si O Si O O O O O O Si O O Si O O O O Si O Si O Si O O O O O O Si O O O Si O Si O Si Si O Si O Si Si O O Si O O O O O O O Si O Si O O O O O O O O O Hf Hf Hf O O O Hf O Hf O Hf O Hf Hf Hf O O O Hf O O Hf Hf O O Hf Hf O O O Hf O O Hf O O Hf O O O O O Hf Hf O O Hf O O Hf O O Hf Hf O O O O O O O O O O O Hf O O O O O Ag Ag O Dy O Dy Ag O Dy O Dy Ag O O", "tags": "0001100000110101011101100110010111110111010011111000110111100100101010101212122222122221221121121121212111221112112121221122122221112112112111221111111111111111", "positions_angstrom": [[0.76, 0.581, 5.974], [4.452, 4.374, 8.14], [8.65, 3.185, 6.863], [3.719, 3.549, 12.167], [9.907, 5.562, 10.133], [4.683, 7.5, 6.674], [5.706, 1.906, 6.067], [0.191, 9.733, 6.681], [2.17, 0.05, 5.322], [8.631, 1.666, 6.274], [7.23, 6.819, 10.841], [4.195, 7.449, 10.706], [9.533, 9.768, 7.824], [0.544, 4.962, 11.103], [4.379, 6.017, 6.061], [4.431, 6.505, 14.717], [1.183, 1.844, 6.9], [2.326, -0.067, 12.018], [8.691, 6.112, 11.12], [7.316, 1.62, 12.826], [5.341, 3.475, 5.802], [5.883, 10.183, 9.348], [6.376, 4.688, 12.852], [3.704, 10.429, 7.577], [3.813, 7.754, 8.03], [4.878, 9.985, 11.761], [10.365, 6.937, 9.407], [9.352, 4.511, 7.467], [2.787, 3.875, 6.163], [0.788, 3.692, 12.105], [4.206, 8.718, 5.683], [1.004, 2.386, 16.402], [10.249, 9.722, 9.265], [0.647, 2.228, 11.553], [6.561, 1.046, 14.119], [7.21, 0.6, 11.528], [7.197, 1.58, 5.524], [6.954, 8.416, 11.245], [3.218, 4.388, 9.207], [6.245, 5.821, 11.647], [8.646, 0.603, 7.517], [3.829, 3.91, 10.612], [1.56, 3.396, 7.111], [2.054, 3.38, 8.656], [3.196, 7.371, 9.479], [4.799, 4.316, 13.07], [0.383, 8.385, 10.007], [3.651, 0.586, 11.457], [1.96, 8.4, 9.709], [7.62, 7.162, 7.822], [9.89, 1.242, 5.281], [4.726, 0.668, 8.607], [6.284, 9.892, 10.9], [4.0, 1.944, 12.328], [8.622, 8.436, 7.819], [9.612, 2.782, 14.177], [7.035, 6.753, 9.257], [3.827, 1.086, 9.899], [7.031, 5.543, 14.029], [9.582, 4.357, 9.063], [0.354, 4.46, 6.832], [10.407, 8.635, 11.508], [4.675, 0.869, 5.347], [4.265, 4.461, 6.516], [8.945, 1.62, 13.169], [3.661, 10.243, 5.952], [2.592, 5.86, 9.308], [8.454, 5.859, 7.238], [2.275, 3.947, 12.755], [5.608, 1.663, 7.684], [7.022, 3.212, 12.474], [6.298, 7.531, 6.935], [2.364, 2.08, 19.017], [6.664, 1.4, 23.35], [7.327, 6.165, 17.906], [5.225, 1.399, 21.825], [3.078, 3.788, 19.435], [10.481, 4.894, 21.82], [6.338, 10.148, 21.538], [9.108, 4.893, 23.289], [3.812, 6.654, 21.345], [10.476, 1.398, 21.822], [1.806, 3.771, 16.143], [5.223, 8.4, 21.83], [3.81, 10.152, 21.342], [7.811, 10.147, 22.922], [9.07, 3.139, 21.337], [9.437, 10.148, 19.208], [7.814, 6.646, 22.923], [7.814, 3.144, 22.92], [1.871, 7.515, 16.144], [9.659, 4.832, 19.594], [3.852, 8.404, 23.302], [9.163, 2.879, 19.128], [10.257, 2.647, 17.428], [9.064, 6.649, 21.338], [3.778, 1.267, 17.837], [8.808, 6.754, 19.139], [1.412, 8.399, 23.35], [8.508, 3.337, 15.163], [2.561, 6.649, 22.927], [6.32, 10.066, 18.77], [6.347, 3.147, 21.529], [7.056, 0.168, 16.801], [5.889, 4.406, 16.152], [0.929, 8.06, 17.908], [1.097, 3.146, 21.53], [6.669, 4.895, 23.35], [6.139, 6.453, 15.63], [7.927, 8.721, 18.964], [4.681, 9.842, 17.388], [2.563, 3.146, 22.924], [2.212, 7.571, 13.263], [4.774, 6.422, 17.398], [1.09, 6.648, 21.536], [2.488, 5.515, 18.559], [1.088, 10.15, 21.536], [6.007, 4.672, 18.111], [2.559, 10.15, 22.926], [9.104, 8.398, 23.293], [3.876, 9.451, 14.413], [3.954, 7.049, 19.205], [3.854, 1.399, 23.299], [3.819, 3.145, 21.341], [5.519, 10.082, 15.56], [6.339, 6.649, 21.539], [1.417, 4.896, 23.35], [10.475, 8.399, 21.822], [5.23, 4.896, 21.826], [10.334, 8.233, 19.701], [7.426, 3.299, 18.153], [4.796, 1.519, 16.024], [9.06, 10.149, 21.336], [4.329, 3.314, 17.972], [5.127, 1.072, 19.427], [6.664, 8.398, 23.353], [2.569, 8.34, 18.915], [7.923, 0.931, 19.122], [1.411, 1.402, 23.351], [5.323, 8.402, 19.703], [1.964, 8.844, 14.674], [9.996, 6.7, 17.554], [3.857, 4.897, 23.295], [9.104, 1.393, 23.295], [10.361, 1.376, 19.773], [4.901, 5.04, 19.776], [3.038, 1.56, 14.466], [8.934, 9.537, 15.593], [6.596, 8.367, 15.237], [0.182, 0.182, 12.295], [10.205, 4.014, 13.296], [3.002, 5.54, 16.278], [9.459, 4.967, 16.378], [10.49, 9.722, 17.502], [4.287, 7.749, 12.832], [0.264, 9.687, 14.227], [6.846, 2.352, 16.165], [0.05, 6.813, 12.988], [2.06, 1.139, 16.565], [0.308, 2.0, 14.916]]}, "notes_on_the_results": {"known_limit": "Where our DFT code holds a lanthanide's 4f shell in the core, it uses pslibrary's PAW files with an added f projector. That projector was set by agreement with VASP, so a repeat in VASP isn't wholly independent. "}, "run_times": ["melt and quench of 2 cells with the learned potential PET-MAD, 64 runs (160 atoms): 2,062 to 4,887 s each on 4 vCPUs (AMD EPYC, Intel Xeon).", "r²SCAN relaxation in our DFT code, 120 runs (160 atoms): 135 to 909 s each on 16 vCPUs (AMD EPYC, Intel Xeon).", "HSE06 single point in our DFT code, 3 runs (160 atoms): 547 to 818 s each on 16 vCPUs (AMD EPYC)."]}